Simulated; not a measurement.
{"material": "A free film of polar orthorhombic (Pca2₁) ZrO2 with (101) faces, 6 layers of cations thick, at its crystal's own lattice, with 1 × (OH⁻ added on the polarisation's positive face and H⁺ added on its negative one) in the cell", "series": ["A free film of polar orthorhombic (Pca2₁) ZrO2 with (101) faces, at its crystal's own lattice, with 1 × (OH⁻ added on the polarisation's positive face and H⁺ added on its negative one) in the cell. What changes is the thickness.", "A free film of polar orthorhombic (Pca2₁) ZrO2 with (101) faces, 6 layers of cations thick, at its crystal's own lattice. What changes is what cancels the polarisation's bound charge.", "A free film of a compound in the phase polar orthorhombic (Pca2₁) with (101) faces, 6 layers of cations thick, at its crystal's own lattice, with 1 × (OH⁻ added on the polarisation's positive face and H⁺ added on its negative one) in the cell. What changes is the compound."], "method": "Plane-wave PAW DFT in VASP 6.6.1, with static nuclei and a 600 eV cutoff, on a neutral periodic film of Zr12O25H2 with 14 Å of vacuum and a dipole correction. It was cut from the crystal's r²SCAN+rVV10 structure (indexed on a cell of 5.273, 5.062 and 5.085 Å at 90.0°, 90.0° and 90.0°), with a face of 5.062 × 7.325 Å at 90.0°. Energies are on a 2×1 k-mesh that is shifted off Γ. Levels are on a 2×2 one with Γ, which can miss a band's edge, and so are HSE06's energies, as differences from r²SCAN+rVV10's. One-shot HSE06 is HSE06's energy and levels on r²SCAN+rVV10's orbitals, without self-consistency. There is no vibrational energy, substrate or electrode. The learned potential PET-MAD, with an electrostatic term of ours, relaxed 792 arrangements of a face on 1 cut of the crystal, with the inside held, and then 46 whole films. It also relaxed 1 start made from the forms that like films take at another thickness or strain, in a smaller cell or in a like compound. With steps from PET-MAD, r²SCAN+rVV10 relaxed 2 structures, and this is the lowest that keeps the phase. The others ended +0.16 eV from it. No larger cell was searched, and no other phase unless this film or a like one fell into it. Every atom was free, with no symmetry. The other functionals' values are single points on that structure and on its crystal's. By our own marks, a film keeps its phase if at most a twentieth of its middle layers' bonds break, as few are new, and as vectors they lie within 0.35 Å of the crystal's on average. A bond that moves by over 1.2 Å counts as broken.", "known_errors": ["We have no measured energy for this sort of ending.", "The crystals' ionisation energies in HSE06, one-shot or self-consistent, against 9 from photoemission on oxides and GaN: 7% off on average (our mark is 10%), and 3 are too large in size; the changes between them are 71% off (mark 50%), and 24 of 27 go the right way. This missed our marks.", "A search with twice the effort, from another seed, found a lower form, by over 0.02 J/m², in 3 of 34 films with an ending or moved ions that keep their phase. The largest gain was 0.09 J/m², or 8% of their mean surface energy.", "The records give the forms so found, but a film with no such start may have missed as much.", "With hydrogen on the faces, the levels depend on which of several nearly tied arrangements is lowest. In 33 of our first 94 watered films with several forms, those within 0.1 eV of each other differed by over 0.5 eV in the vacuum's step, and by up to 1.9 eV, or 30% of an ionisation energy.", "In PBEsol, Quantum ESPRESSO's energies for each area differ from VASP's by 1.1% on average, in 82 of our bare films.", "On average over the 319 of our bare ZrO2 films that had both, one-shot HSE06 differs from self-consistent HSE06 by 0.2% in the energy for each area, +0.05 eV (+0.6%) in the ionisation energy and +0.12 eV (+2.4%) in the gap."], "doubts": ["Some of these results are doubtful; see the notes after them."], "thickness_at_the_crystal's_density_nm": 1.1, "r²SCAN+rVV10_phase": "Of the 53 bonds that its middle has as cut, it has broken 0, and it has made 0 new. As vectors they lie 0.15 Å from the crystal's. The coordination there is 6.8. So it keeps its phase.", "energies": {"about": "The film's energy over that of its crystal and the gases, for the area of its two faces, so it's their mean. The cell takes up 1 H2O, as free molecules at 0 K.", "surface_energy_J_per_m2": {"r²SCAN+rVV10": 1.399, "r²SCAN": 1.204, "PBEsol": 1.146, "LDA": 1.308, "one-shot HSE06": 1.156, "HSE06": 1.155, "spread_as_percent_of_the_main_value": 18}, "the_compound's_usual_phase": "monoclinic (P2₁/c)", "the_film's_energy_over_that_phase's_crystal_and_the_gases_meV_per_cation": {"r²SCAN+rVV10": 574.6, "r²SCAN": 514.2, "PBEsol": 494.3, "LDA": 544.7, "one-shot HSE06": 508.3, "HSE06": 508.1}, "its_own_crystal's_part_of_that_meV_per_cation": {"r²SCAN+rVV10": 34.8, "r²SCAN": 50.0, "PBEsol": 52.3, "LDA": 40.1, "one-shot HSE06": 62.4, "HSE06": 62.7}, "energy_of_the_change_from_the_bare_film_eV": {"for": "each pair of charges", "r²SCAN+rVV10": -3.028, "r²SCAN": -2.834, "PBEsol": -2.565, "LDA": -2.836, "one-shot HSE06": -2.477, "HSE06": -2.469, "methods_agree_on_the_sign": "yes"}}, "r²SCAN+rVV10_stress": {"about": "The film's stress beyond its crystal's, as the mean of its two faces. It's positive where a face would shrink, and x is along the cell's first axis.", "surface_stress_N_per_m": {"xx": 0.54, "yy": 5.0, "xy": -1.37}}, "r²SCAN+rVV10_polarisation": {"the_crystal's_bound_charge_by_formal_charges": "0.91 e on each face of the cell (39 μC/cm²), positive on the bottom", "opposite_charge_of_the_moved_ions_e": 1, "cations'_mean_shift_against_the_anions_along_x_y_and_the_normal_A": {"in_the_crystal": [0.0, -0.201, -0.208], "in_the_film's_middle": [0.007, -0.24, -0.247]}, "about_that_shift": "The film's is the crystal's, plus the mean change in each middle cation's offset from the centre of the 8 anions that are its nearest in the unstrained crystal.", "that_shift_in_the_middle_along_the_crystal's_as_percent_of_it": 119}, "levels_eV": {"the_top's_vacuum_over_the_bottom's": {"r²SCAN+rVV10": 0.01, "r²SCAN": 0.01, "PBEsol": 0.03, "LDA": 0.05, "HSE06": -0.03}, "about_the_edges": "Against the vacuum beside each face. The film's own edges are its last filled and first empty levels, wherever in the film they lie. The crystal's edges are those of the bulk, placed by the mean potential at the middle layers' cations, so they leave out surface states and confinement.", "the_film's_own_edges": {"r²SCAN+rVV10": {"top": {"ionisation_energy": 6.16, "electron_affinity": 2.07}, "bottom": {"ionisation_energy": 6.15, "electron_affinity": 2.05}, "gap": 4.1}, "one-shot HSE06": {"top": {"ionisation_energy": 6.92, "electron_affinity": 1.63}, "bottom": {"ionisation_energy": 6.91, "electron_affinity": 1.62}, "gap": 5.29}, "HSE06": {"top": {"ionisation_energy": 6.83, "electron_affinity": 1.66}, "bottom": {"ionisation_energy": 6.86, "electron_affinity": 1.69}, "gap": 5.17}}, "the_crystal's_edges": {"r²SCAN+rVV10": {"top": {"ionisation_energy": 6.27, "electron_affinity": 1.89}, "bottom": {"ionisation_energy": 6.26, "electron_affinity": 1.88}, "gap": 4.38}, "one-shot HSE06": {"top": {"ionisation_energy": 7.02, "electron_affinity": 1.41}, "bottom": {"ionisation_energy": 7.01, "electron_affinity": 1.4}, "gap": 5.6}, "HSE06": {"top": {"ionisation_energy": 6.92, "electron_affinity": 1.42}, "bottom": {"ionisation_energy": 6.95, "electron_affinity": 1.45}, "gap": 5.5}}, "change_in_the_crystal's_ionisation_energy_from_the_bare_film_as_the_faces'_mean": {"r²SCAN+rVV10": -0.3, "one-shot HSE06": -0.3, "HSE06": -0.33, "methods_agree_on_the_sign": "yes"}}, "r²SCAN+rVV10_structure": {"about": "Coordinations are Hoppe's effective ones, with their weighted bond lengths. An anion's charge is Bader's, with its hydrogens'. A face's anions are those down to 1.2 Å under its outer layer of cations.", "space_group_within_0.05_A": "P1", "its_cut_leaves_two_like_faces": false, "the_crystal": {"coordination": 6.8, "bond_A": 2.148, "bader_charge_e": 2.68, "anions": ["4 O on 3 cations at 2.12 Å, -1.33 e", "4 O on 4 cations at 2.19 Å, -1.35 e"]}, "layers_of_cations_from_the_top": {"coordination": [5.0, 6.4, 6.7, 6.8, 6.7, 5.2], "bond_A": [2.078, 2.14, 2.15, 2.159, 2.175, 2.085], "bader_charge_e": [2.61, 2.68, 2.68, 2.68, 2.66, 2.62]}, "spacings_between_them_A": [1.632, 1.919, 1.81, 1.86, 1.654], "their_changes_from_the_crystal's_percent": [-10.8, 4.8, -1.1, 1.6, -9.6], "each_face's_anions_and_any_foreign_ones_inside": {"top": ["1 O on 2 cations at 1.98 Å, -1.25 e", "3 O on 3 cations at 2.16 Å, -1.32 e", "1 OH on 2 cations at 2.24 Å, -0.72 e"], "bottom": ["1 O on 2 cations at 2.03 Å, -1.28 e", "3 O on 3 cations at 2.18 Å, -1.33 e", "1 OH on 2 cations at 2.23 Å, -0.71 e"]}, "cell_A": [[5.062, 0.0, 0.0], [0.0, 7.325, 0.0], [0.0, 0.0, 25.4]], "fractional_positions": {"H": "0.0852 0.4839 0.7235; 0.8030 0.2022 0.2765", "O": "0.8942 0.4864 0.7210; 0.5666 0.9858 0.6880; 0.0644 0.1195 0.6800; 0.4619 0.5091 0.6782; 0.0577 0.7395 0.6453; 0.4559 0.2437 0.6114; 0.9183 0.3711 0.6095; 0.5215 0.7648 0.6071; 0.9180 0.0064 0.5744; 0.5382 0.5019 0.5399; 0.0714 0.6342 0.5388; 0.4578 0.0240 0.5339; 0.0849 0.2661 0.5038; 0.9127 0.9082 0.4690; 0.4564 0.7675 0.4686; 0.5447 0.2773 0.4591; 0.9096 0.5361 0.4362; 0.0746 0.1918 0.3987; 0.4420 0.5513 0.3933; 0.5398 0.0231 0.3883; 0.0954 0.8316 0.3726; 0.8597 0.5347 0.3330; 0.3969 0.3150 0.3172; 0.8668 0.1429 0.3078; 0.3530 0.8179 0.2882", "Zr": "0.7103 0.7305 0.6790; 0.7342 0.2571 0.6745; 0.2488 0.9958 0.6199; 0.2649 0.5140 0.6051; 0.7287 0.2422 0.5399; 0.7277 0.7819 0.5339; 0.2648 0.5009 0.4719; 0.2686 0.0413 0.4594; 0.7462 0.7634 0.4042; 0.7218 0.3117 0.3806; 0.2479 0.0500 0.3287; 0.2385 0.5903 0.3258"}}, "notes_on_the_results": {"doubts": ["The bare film that its change counts from is only metastable, 0.08 J/m² over one that has left the phase, in r²SCAN+rVV10."]}, "run_times": ["a search of the faces with the learned potential PET-MAD, 5 runs (36 to 39 atoms): 217 to 522 s each on 16 vCPUs (AMD EPYC, Intel Xeon).", "relaxations with the learned potential PET-MAD, 5 runs (36 to 39 atoms): 32 to 80 s each on 8 vCPUs (AMD EPYC).", "a film's PBEsol single point in Quantum ESPRESSO (36 atoms): 325 s on 16 vCPUs (Intel Xeon).", "a crystal's PBEsol single point in Quantum ESPRESSO (12 atoms): 54 s on 8 vCPUs (AMD EPYC)."]}